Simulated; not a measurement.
{"formula": "Y6C2TeS3", "space_group": "C2/m", "property": "optical response and colour of a metal", "method": {"name": "r²SCAN", "program": "dft", "known_error": "In our tests on 21 metals, its reflectance near 633 nm missed the measured one by 4 percentage points in the median, but by 19 to 28 in copper, TiN and AuAl₂, and in an earlier test by 38 in VN."}, "notes": ["The spectrum is that of independent particles, without local fields or spin–orbit coupling. The free electrons' damping isn't calculated, but taken as 0.1 eV. The transitions between bands are smeared by 0.1 eV, and their lifetimes, which would smooth peaks and dips, are left out.", "A reflectance is a flat surface's at normal incidence, and the colour is that of its mirror reflection in daylight. They and ε are means over polarisations. The film is free-standing and has that mean ε, and the sunlight is AM1.5G. The sphere is far smaller than the wavelength, and a value for a range is a mean over photon energy.", "The lowest plasmon is taken as the first energy at which ε₁ rises through zero with an ε₂ under 2, or under 5 if that zero is sharp. The strongest peak of energy loss can lie far higher. Over 8 eV ε₁ often grazes zero, so the plasmon can be many eV wide, and another zero could have counted. Its energy hasn't been tested against measurement."], "values": {"unscreened_plasma_energy_of_free_electrons_eV": 2.94, "least_unscreened_plasma_energy_over_polarisations_eV": 2.16, "polarisation_of_plasmon_and_onset": "in the direction in which the crystal conducts best", "lowest_plasmon_eV": 16.77, "interband_onset_eV": null, "reflectance_percent": {"450 nm": 26, "550 nm": 24, "633 nm": 25, "650 nm": 24}, "permittivity_at_633_nm": {"ε1": 5.8, "ε2": 4.7}, "interband_ε2": {"0.5 eV": 14, "0.75 eV": 7.2, "1 eV": 8.6, "1.25 eV": 6.7, "1.5 eV": 3.4, "2 eV": 4.8, "3 eV": 5.5, "5 eV": 7.2}, "colour_CIELAB": {"L*": 57, "a*": 3, "b*": -2, "C*": 3}, "sunlight_absorbed_by_an_opaque_piece_percent": 67, "daylight_through_a_10_nm_film_percent": 59, "width_of_hyperbolic_range_eV": 0.23, "absorption_of_a_small_sphere_in_water_um2_per_um3": {"400 to 700 nm": 11, "700 to 1350 nm": 13}, "mean_interband_ε2_from_800_to_2500_nm": 7.6}, "structure": {"cell": {"a": 17.004, "b": 3.838, "c": 7.989, "beta": 102.29}, "sites": [["Y", "4i", 0.1766, 0, 0.5666], ["Y", "4i", 0.1781, 0, 0.1331], ["Y", "4i", 0.477, 0, 0.714], ["C", "4i", 0.3288, 0, 0.6594], ["Te", "2a", 0, 0, 0], ["S", "2c", 0, 0, 0.5], ["S", "4i", 0.3386, 0, 0.1652]], "relaxed_in": "r²SCAN", "starting_structure": "a calculated one from the Alexandria database"}, "ground_state": {"method": "r²SCAN", "program": "dft", "energy_above_hull_meV_per_atom": 79, "magnetic_order": "none"}, "notes_on_the_results": {"notes": ["The free electrons' plasma energy is 2.94 eV (3.5 along b, 3.0 at 5° from a and 2.2 nearly perpendicular to the ab plane). The plasmon is given for light polarised in the direction in which the crystal conducts best. That polarisation's ε₁ first rises through zero at 1.47 eV, but with an ε₂ of 3.4 that is too damped to count as a plasmon. With such a loss a zero counts only if its width is under a fifth of its energy, and this one's width is 0.42 eV. The lowest zero that is sharp, or has little loss, is the plasmon at 16.77 eV.", "Up to 8 eV, the mean ε₂ of the transitions between bands has local peaks of 9.9 at 1.1 eV and 8.5 at 5.7 eV. For light polarised in the direction in which the crystal conducts best, the ε₂ of the transitions between bands is already over 1 at 0.3 eV, the lowest energy that is looked at, so no onset is given. A clear window, in which it stays under 1 just above the plasmon, is looked for only where the plasmon lies under 5 eV.", "At 633 nm, depending on the polarisation, the reflectance runs from 22 to 29%, a contrast of 6 points by the unrounded values.", "Between 0.5 and 5 eV, a small sphere of it in water absorbs with its most prominent peak at 1.32 eV, where its cross-section for each volume is 21 μm² per μm³ and ε is −2.7 + 4.5i for the polarisation that absorbs most. By 5 eV that cross-section has risen further, to 33. The sphere's plasmon needs ε₁ near −3.5 and a small ε₂.", "From 0.70 eV to 0.93 eV the crystal is hyperbolic: ε₁ is negative for one polarisation and positive for another, and in both larger in size than ε₂. The loss matters least at 0.73 eV, where ε is −19 + 13i along b and 6.5 + 4.2i nearly perpendicular to the ab plane. Its lower end is set by the positive ε₁, and just beyond it ε is 4.5 + 4.8i nearly perpendicular to the ab plane. Its upper end is set by the negative ε₁, and just beyond it ε is −5.7 + 5.8i at 9° from a."]}, "run_times": {"this_property": ["r²SCAN single point with independent-particle optics (12 atoms, 270 k-points, 158 bands, k·p interpolation between the k-points): 45 s on 16 vCPUs (AMD EPYC)."]}}